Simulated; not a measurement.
{"formula": "K2CdAu4S4", "space_group": "Ibam", "property": "lattice thermal conductivity", "of": {"temperature_K": 300}, "method": {"name": "the phonons' Boltzmann equation with three-phonon, four-phonon and isotope scattering, and wave-like tunnelling between branches, on forces from r²SCAN", "program": "The DFT code, phono3py 4.13 and FourPhonon 1.3, with our own scripts for the force constants", "known_error": "In our test of r²SCAN near 300 K on 7 crystals with such strongly damped phonons, it was typically a factor of 1.4 from the measured value, and mostly too low."}, "notes": ["The conductivity is a mean over directions, for the perfect lattice as it is at 0 K, whether or not that survives to this temperature.", "The force constants were fitted to the forces in 64 randomly displaced supercells, with Born charges found by perturbation theory with r²SCAN.", "The strongest bonds set the cubic forces' share, which says little of a loosely held atom.", "The carriers' medians are weighted by the heat that each mode carries, and that of the free path needn't be the product of the other two. These medians follow whichever modes still carry the heat, so more scattering can raise them.", "Branches are counted from the lowest at each wavevector.", "The phonons' mesh has 270 wavevectors, and a listed mode's share of the heat is that of all its equivalent wavevectors together. The modes nearest Γ also stand for the longer waves that the mesh misses, so their shares, and those of the lowest frequencies, depend on the mesh. The four-phonon rates are sampled at random, so the lifetime and share of a mode that is scattered mostly that way can be far off.", "Tunnelling between branches is in the conductivity, and is left out of the shares of the heat and of the medians.", "An element's sites are numbered in the order in which the structure lists them.", "Wavevectors q are in the reciprocal axes of the conventional cell.", "The values leave out spin–orbit coupling.", "The remaining notes are on the crystal's structure and ground state.", "The gap in r²SCAN is typically 20 to 30% too narrow, by our tests.", "With spin–orbit coupling a gap in r²SCAN is usually too narrow, so it needn't be nearer the real one than the gap without."], "caution": "Some of these results are doubtful; see the notes after them.", "structure": {"cell": {"a": 7.027, "b": 10.628, "c": 14.737}, "sites": [["K", "8j", 0.1632, 0.152, 0], ["Cd", "4a", 0, 0, 0.25], ["Au", "8e", 0.25, 0.25, 0.25], ["Au", "8i", 0, 0.5, 0.1363], ["S", "16k", 0.2177, 0.1117, 0.3703]], "relaxed_in": "r²SCAN", "starting_structure": "a measured one from the Crystallography Open Database"}, "values": {"conductivity_W_per_m_K": 0.45, "conductivity_by_axis_W_per_m_K": {"a": 0.53, "b": 0.48, "c": 0.33}, "isotopically_pure_conductivity_W_per_m_K": 0.45, "conductivity_in_100_nm_grains_W_per_m_K": 0.39, "conductivity_by_axis_within_one_100_nm_grain_W_per_m_K": {"a": 0.46, "b": 0.42, "c": 0.28}, "frequency_below_which_heat_is_carried_in_100_nm_grains_cm-1": {"50%": 21, "90%": 83}, "percent_of_heat_by_the_lowest_three_branches_in_100_nm_grains": 58, "lattice_thermal_diffusivity_mm2_per_s": 0.29, "isochoric_heat_capacity_MJ_per_m3_K": 1.55, "heat_carriers": {"median_free_path_nm": 11, "median_speed_km_per_s": 0.97, "median_lifetime_ps": 9.7, "percent_of_heat_capacity_that_carries_half_the_heat": 0.68}, "frequency_below_which_heat_is_carried_cm-1": {"50%": 19, "90%": 75}, "percent_of_heat_by_frequency_cm-1": {"0 to 20": 53, "20 to 40": 26, "40 to 60": 8, "60 to 80": 4, "80 to 100": 3, "100 to 120": 2, "over 120": 4}, "percent_of_heat_by_branch": {"1": 19, "2": 24, "3": 22, "4": 2, "5": 3, "6": 2, "7 to 66": 28}, "modes_that_carry_the_most_heat": [{"branch": 3, "at": "q = (0, 0, 1/3)", "equivalent_wavevectors": 2, "frequency_cm-1": 19, "speed_km_per_s": 2.2, "lifetime_ps": 27, "percent_of_heat": 5.3}, {"branch": 3, "at": "q = (1/9, 0, 0)", "equivalent_wavevectors": 2, "frequency_cm-1": 14, "speed_km_per_s": 2.5, "lifetime_ps": 34, "percent_of_heat": 5.0}, {"branch": 3, "at": "q = (0, 1/5, 0)", "equivalent_wavevectors": 2, "frequency_cm-1": 14, "speed_km_per_s": 2.2, "lifetime_ps": 25, "percent_of_heat": 3.6}, {"branch": 2, "at": "q = (1/9, 1/5, 1/3)", "equivalent_wavevectors": 8, "frequency_cm-1": 14, "speed_km_per_s": 1.2, "lifetime_ps": 26, "percent_of_heat": 3.6}, {"branch": 2, "at": "q = (1/9, 0, 1/3)", "equivalent_wavevectors": 4, "frequency_cm-1": 12, "speed_km_per_s": 1.2, "lifetime_ps": 38, "percent_of_heat": 3.1}, {"branch": 3, "at": "q = (1/9, 1/5, 0)", "equivalent_wavevectors": 4, "frequency_cm-1": 20, "speed_km_per_s": 2.3, "lifetime_ps": 9.6, "percent_of_heat": 2.5}, {"branch": 2, "at": "q = (1/9, 0, 0)", "equivalent_wavevectors": 2, "frequency_cm-1": 7, "speed_km_per_s": 1.2, "lifetime_ps": 73, "percent_of_heat": 2.5}, {"branch": 1, "at": "q = (0, 1/5, 0)", "equivalent_wavevectors": 2, "frequency_cm-1": 8, "speed_km_per_s": 1.2, "lifetime_ps": 51, "percent_of_heat": 2.3}], "heat_capacity_weighted_anharmonic_linewidth_percent_of_frequency": 4.7, "that_linewidth_without_four_phonon_scattering_percent": 3.1, "cubic_forces_at_classical_thermal_displacements_percent_of_harmonic": 24, "four_phonon_percent_of_heat_carrying_phonons_scattering": 28, "tunnelling_percent_of_conductivity": 27}, "ground_state": {"method": "r²SCAN", "program": "dft", "energy_above_hull_meV_per_atom": 0, "magnetic_order": "none"}, "notes_on_the_results": {"notes": ["The conductivity would be 37% higher without four-phonon scattering, and unchanged in the relaxation-time approximation.", "Our own correction for the longest sound waves, which phono3py's mesh samples poorly, gives 11% of the conductivity.", "The grains' walls are taken to scatter every phonon. The conductivity in grains includes 0.12 W/(m K) of tunnelling, which was calculated again with the walls' scattering added to the modes' widths. The values by axis within one grain include tunnelling.", "Tunnelling isn't calculated again for the mean values without four-phonon scattering and with one isotope of each element, but is held at 0.12 W/(m K).", "By the fitted force constants, the lowest optical mode at Γ is 27 cm⁻¹, moving the atoms mostly along b, with 88% of its kinetic energy on Au (47% on Au2 and 41% on Au1); and the lowest mode of the waves that double the cell, at the zone-boundary point q = (0, 0, 1), is 15 cm⁻¹, with 83% of its kinetic energy on Au (49% on Au1 and 35% on Au2) and 12% on S. Under 40 cm⁻¹ the fit can be off by tens of cm⁻¹, and can hide a weak instability. A mode can be low because its atoms are heavy, so these shares needn't show which atom is held most loosely.", "At 300 K its phonons are strongly damped. Heat then also shifts their frequencies, which is left out, and can change the value by a third or more.", "A separate calculation of its harmonic spectrum, by frozen waves, found no imaginary mode at its own wavevectors.", "The remaining notes are on the crystal's structure and ground state.", "The ground state's band edges weren't searched for again with spin–orbit coupling, so its gap with that may be too wide."]}, "run_times": {"this_property": ["Drawing of randomly displaced supercells: 2 s on 4 vCPUs (Intel Xeon).", "r²SCAN single point, 68 runs: from 9 s (66 atoms, 4 k-points) to 80 s (110 atoms, 9 k-points) on 16 vCPUs, summing to 27 min.", "r²SCAN DFPT permittivity and Born charges with their ground state (22 atoms, 32 k-points, further k-points of its own for the field's response): 45 s on 16 vCPUs (AMD EPYC).", "phono3py and FourPhonon, phonon Boltzmann transport with three-phonon scattering and randomly sampled four-phonon processes, after a fit of force constants to given forces (22 atoms, 270 three-phonon q-points): 2.9 min on 16 vCPUs (Intel Xeon).", "Together these used 8.3 vCPU-hours."]}}